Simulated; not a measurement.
{"formula": "FrPoF6", "space_group": "R-3m", "property": "electric field gradients and quadrupole couplings", "method": {"name": "r²SCAN", "program": "dft", "known_error": "In our tests on 74 crystals, none a known magnet or with a U, 83 quadrupole couplings lay typically 10% from the measured ones, but small ones can be far off, and in four salts with nearly degenerate d orbitals Fe's Mössbauer splittings were mostly 1.6 to 3 times too large."}, "notes": ["The gradients are for atoms at rest. Vzz is the tensor's principal value of largest size.", "Spin–orbit coupling is left out, which can move the gradients at and beside Po. In our tests it moved some heavy elements' by next to nothing, and Bi's in Bi₂Se₃ by over half.", "We haven't compared a gradient at Fr and Po with measurement, so the known error doesn't cover it.", "The gradients are those of the magnetic state, whose order, uneven filling of the orbitals or slight distortion can give a site a gradient or an asymmetry that the structure's symmetry forbids. Where it makes a site's atoms differ, the largest is given.", "The remaining notes are on the crystal's structure and ground state.", "Nearly all the compounds of Fr and Po from which the hull is built are copies of like elements' compounds, so a missing competing phase is likelier than usual.", "Without spin–orbit coupling, the gap in r²SCAN of a compound of Pb, Bi or Po can be far wider than the real one, as it is in PbTe and Bi₂Te₃.", "r²SCAN can choose the wrong magnetic order, or give one to a crystal that really has none."], "caution": "The crystal's structure or ground state is in some doubt; see the notes after the results.", "structure": {"cell": {"a": 8.346, "c": 8.448}, "sites": [["Fr", "3a", 0, 0, 0], ["Po", "3b", 0, 0, 0.5], ["F", "18h", 0.1141, 0.8859, 0.6447]], "relaxed_in": "r²SCAN", "starting_structure": "a guess, made by putting other elements into another crystal's structure, with its cell estimated from like compounds, by learned potentials and a fit to DFT's volumes"}, "values": {"sites": {"Fr": {"Vzz_1e21_V_per_m2": 11.7, "asymmetry": 0.0}, "Po": {"Vzz_1e21_V_per_m2": -4.31, "asymmetry": 0.0}, "F": {"Vzz_1e21_V_per_m2": 15.1, "asymmetry": 0.06, "Vzz_axis": "towards a neighbouring Po"}}}, "ground_state": {"method": "r²SCAN", "program": "dft", "energy_above_hull_meV_per_atom": 0, "magnetic_order": "ferromagnetic", "kind_of_order_is_decided_in_this_method": false}, "notes_on_the_results": {"notes": ["Among the atoms of F, Vzz lies along 3 different directions.", "By Löwdin's projections, F's p orbital along the axis of Vzz holds 1.70 electrons, and the two across it 1.95 each on average. These counts move charge from anions to cations, so they compare only between sites with like neighbours, and to about 0.03 electron. In our tests such counts followed large changes of a gradient, but not always those of about 10%.", "The remaining notes are on the crystal's structure and ground state.", "The magnetic order is undecided, since a rougher run with opposed spins, which are slight within the atomic spheres, ended near or below parallel spins and wasn't followed up."]}, "run_times": {"this_property": ["r²SCAN single point with electric field gradients (8 atoms, 250 k-points, spin-polarised): 24 s on 4 vCPUs (AMD EPYC).", "r²SCAN single point (8 atoms, 250 k-points, spin-polarised): 63 s on 4 vCPUs (Intel Xeon).", "Together these used 5.8 vCPU-minutes."]}}